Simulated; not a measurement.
{"formula": "Rb2Pb2Ge2O7", "space_group": "P-3m1", "property": "electric field gradients and quadrupole couplings", "method": {"name": "r²SCAN", "program": "dft", "known_error": "In our tests on 74 crystals, 83 quadrupole couplings of various elements lay typically 10% from the measured ones, and within 25% four times in five, though small ones can be far off."}, "notes": ["The gradients are for atoms at rest. Vzz is the tensor's principal value of largest size. A coupling is the size of eQVzz/h, for the isotope's tabulated quadrupole moment Q (Stone, IAEA, INDC(NDS)-0833, 2021). A site's number counts its element's sites in the structure's order.", "Spin–orbit coupling is left out, which can move the gradients at and beside Pb. In our tests it moved some heavy elements' by next to nothing, and Bi's in Bi₂Se₃ by over half.", "We haven't compared a gradient at Pb with measurement, so the known error doesn't cover it.", "The remaining notes are on the crystal's structure and ground state.", "The gap in r²SCAN is typically 20 to 30% too narrow, by our tests."], "values": {"sites": {"Rb": {"Vzz_1e21_V_per_m2": 1.75, "asymmetry": 0.0, "Vzz_axis": "along c", "isotope": "87Rb", "quadrupole_coupling_size_MHz": 5.66, "highest_NQR_line_MHz": 2.83}, "Pb": {"Vzz_1e21_V_per_m2": -36.4, "asymmetry": 0.0}, "Ge": {"Vzz_1e21_V_per_m2": 9.11, "asymmetry": 0.0, "isotope": "73Ge", "quadrupole_coupling_size_MHz": 43.2, "highest_NQR_line_MHz": 7.2}, "O1": {"Vzz_1e21_V_per_m2": 13.2, "asymmetry": 0.0, "isotope": "17O", "quadrupole_coupling_size_MHz": 8.17, "highest_NQR_line_MHz": 2.45}, "O2": {"Vzz_1e21_V_per_m2": 9.02, "asymmetry": 0.55, "isotope": "17O", "quadrupole_coupling_size_MHz": 5.58, "highest_NQR_line_MHz": 1.59}}}, "structure": {"cell": {"a": 5.859, "c": 8.13}, "sites": [["Rb", "2d", "1/3", "2/3", 0.4134], ["Pb", "2d", "1/3", "2/3", 0.8822], ["Ge", "2c", 0, 0, 0.2188], ["O", "1a", 0, 0, 0], ["O", "6i", 0.1634, 0.8366, 0.7143]], "relaxed_in": "r²SCAN", "starting_structure": "a calculated one, made by putting other elements into a structure from the Materials Project or the Crystallography Open Database and relaxing it with the learned potential PET-OMat"}, "ground_state": {"method": "r²SCAN", "program": "dft", "energy_above_hull_meV_per_atom": 0, "magnetic_order": "none"}, "run_times": {"this_property": ["r²SCAN single point with electric field gradients (13 atoms, 240 k-points): 18 s on 4 vCPUs (Intel Xeon)."]}}